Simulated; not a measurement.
{"formula": "MgHg2Cd2Se5", "space_group": "I-4m2", "property": "orbital make-up of the electronic states", "method": {"name": "r²SCAN+rVV10, with Löwdin's projections of the states", "program": "our DFT code", "known_error": "In our tests on 61 crystals, our DFT code and VASP agreed within 0.05 eV on a centre and 1 point on a share nine times in ten, but another choice of orbitals often changes a share by 10 to 60% of itself, and typically moves a centre by 0.1 eV, or by 0.3 for an early metal's d and 0.7 for a metal's p."}, "notes": ["Our DFT code projects the states on free atoms' orbitals, made orthogonal by Löwdin's method, and our own script averages over energy, so counts and shares are approximate.", "A shell's centre is the mean energy of the middle 80% of its filled states, over all its element's atoms, and its marks are the means around their 10% and 90% points. Its count includes its share of the bonds, so a formally empty shell has one too.", "In our tests against measurement (in arXiv:1505.05245 and arXiv:2007.11150), r²SCAN put the d states of Zn and Cd 1.6 to 3.2 eV too high.", "Energies are from the valence-band top, and states are counted down to −17 eV. A shell may have gaps between its marks, so its centre is a mean and needn't be a level. Weight in a distant band can pull a mark far out, and the centre too.", "The shares of the highest filled and the lowest empty state are means over any states that are degenerate with them. Those within 0.3 eV can differ, since a flatter band nearby can outweigh that state.", "These states are calculated without spin–orbit coupling, which would split Hg 5d and Se 4p.", "The remaining notes are on the crystal's structure and ground state.", "Without spin–orbit coupling, a narrow gap in r²SCAN+rVV10 of a compound of Sb, Te, Hg or Tl can be too wide as well as too narrow."], "caution": "Some of these results are doubtful; see the notes after them.", "values": {"filled_shells": {"Hg 5d": {"electrons_per_atom": 10.0, "centre_eV": -6.4, "lower_mark_eV": -6.8, "upper_mark_eV": -5.2}, "Cd 4d": {"electrons_per_atom": 10.0, "centre_eV": -8.07, "lower_mark_eV": -8.2, "upper_mark_eV": -7.8}, "Se 4p": {"electrons_per_atom": 5.1, "centre_eV": -2.23, "lower_mark_eV": -5.1, "upper_mark_eV": -0.8}}, "shares_within_0.3_eV_of_the_valence_band_top_percent": {"Se 4p": 87, "Hg 5d": 9, "Cd 4d": 1, "the rest": 3}, "shares_within_0.3_eV_of_the_conduction_band_bottom_percent": {"Se 4p": 24, "Hg 5d": 1, "the rest": 75}, "shares_of_the_highest_filled_state_percent": {"Se 4p": 88, "Hg 5d": 9, "Cd 4d": 1, "the rest": 2}, "shares_of_the_lowest_empty_state_percent": {"Se 4p": 12, "the rest": 88}}, "structure": {"cell": {"a": 4.307, "c": 30.347}, "sites": [["Mg", "2a", 0, 0, 0], ["Hg", "4e", 0, 0, 0.1987], ["Cd", "4e", 0, 0, 0.403], ["Se", "2c", 0, 0.5, 0.25], ["Se", "4f", 0, 0.5, 0.0463], ["Se", "4f", 0, 0.5, 0.6473]], "relaxed_in": "r²SCAN+rVV10", "starting_structure": "a calculated one, made by putting other elements into a structure from the Materials Project or the Crystallography Open Database and relaxing it with the learned potential PET-OMat"}, "ground_state": {"method": "r²SCAN+rVV10", "program": "our DFT code", "energy_above_hull_meV_per_atom": 19, "magnetic_order": "none"}, "notes_on_the_results": {"notes": ["The rest of the states lies in shells that aren't named, such as most elements' outer s, or in no orbital, as between the atoms. At the conduction-band bottom it is so large that the named shells are a poor description. Most metals' empty p shells aren't projected on, so their neighbours' counts and shares take in part of that weight."]}, "run_times": {"this_property": ["Our DFT code, r²SCAN+rVV10 single point with density of states (10 atoms, 7×7×7 k-mesh, 13×13×13 k-mesh for the density of states): 32 s on 16 vCPUs (AMD EPYC)."]}}